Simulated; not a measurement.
{"formula": "Ru2B3", "space_group": "P6_3/mmc", "property": "surface energy and work function", "of": {"face": "(0 0 0 1)", "terminations": ["B, with Ru at 1.41 Å, B at 2.80 Å and B at 3.58 Å beneath it as cut", "Ru, with B at 1.40 Å and B at 2.18 Å beneath it as cut"]}, "method": {"name": "r²SCAN on a slab", "program": "dft", "known_error": "In our r²SCAN tests, work functions were 0.2 eV too low on average and up to 0.7 (37 faces of 16 crystals), and five elements' mean surface energies within 21% of measurement; compounds' are untested."}, "notes": ["The surface stress is rough: in our test on one face of a metal, it went from 0.8 to 1.9 N/m with the mesh and the thickness.", "The cut breaks 41.0 Ru–B (2.19 Å) and 13.7 Ru–Ru (2.81 Å) bonds per nm², for the two new faces together.", "The slab's two sides differ, so its energy and stress are their means, and any pair of numbers is in the order of the terminations.", "The slab is bare and stoichiometric. A learned potential (PET-OMat) chose its cut and starting positions, from which r²SCAN relaxed it, with its middle held. A reconstruction may have been missed, and no other thickness was tried."], "caution": "Some of these results are doubtful; see the notes after them.", "structure": {"cell": {"a": 2.907, "c": 12.769}, "sites": [["Ru", "4f", "1/3", "2/3", 0.64], ["B", "2c", "1/3", "2/3", 0.25], ["B", "4f", "1/3", "2/3", 0.0307]], "relaxed_in": "r²SCAN", "starting_structure": "a measured one from the Crystallography Open Database", "slab": {"atoms": 10, "thickness_A": 12.8, "surface_cell": {"a": 2.91, "b": 2.91, "gamma": 120.0}}}, "values": {"mean_surface_energy_J_per_m2": 3.82, "work_function_eV": [4.02, 4.03], "mean_tensile_surface_stress_averaged_over_directions_N_per_m": -1.0, "outer_atoms_move_out_from_slab_middle_A": [{"B": -0.23}, {"Ru": -0.12}]}, "ground_state": {"method": "r²SCAN", "program": "dft", "energy_above_hull_meV_per_atom": 0, "magnetic_order": "none"}, "notes_on_the_results": {"notes": ["The final run, on a finer mesh than the relaxation's, leaves forces of up to 0.08 eV/Å, so the moves are rough.", "Another cut of this face gives 3.73 J/m²."]}, "run_times": {"this_property": ["The learned potential PET-OMat, first guess at the structure, which DFT may not use (10 atoms): 13 s on 4 vCPUs (Intel Xeon).", "The learned potential PET-OMat, screening and relaxations of candidate slabs, 3 runs (at most 112 atoms): from 25 s (1 face) to 5.8 min (15 faces) on 16 vCPUs (AMD EPYC), summing to 11 min.", "r²SCAN relaxation in a fixed cell, 3 runs (cell with vacuum): from 2.3 min (20 atoms, 104 k-points, 7 steps) to 6.8 min (50 atoms, 39 k-points, 6 steps) on 16 vCPUs, summing to 12 min.", "r²SCAN relaxation in a fixed cell (10 atoms, 169 k-points, cell with vacuum, 4 steps): 54 s on 4 vCPUs (Intel Xeon).", "r²SCAN single point, 4 runs: from 27 s (20 atoms, 1,254 k-points) to 2.2 min (50 atoms, 95 k-points, cell with vacuum) on 16 vCPUs, summing to 4.7 min.", "r²SCAN single point, 4 runs (10 atoms): from 26 s (2,166 k-points) to 97 s (2,565 k-points) on 4 vCPUs, summing to 3.4 min.", "Together these used 7.8 vCPU-hours.", "These runs were for 4 cuts of its faces together."]}}